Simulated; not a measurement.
{"formula": "C6H7ClO3", "space_group": "Pnma", "property": "electric field gradients and quadrupole couplings", "method": {"name": "r²SCAN+rVV10", "program": "dft", "known_error": "In our tests on 74 crystals, 83 quadrupole couplings of various elements lay typically 10% from the measured ones, and within 25% four times in five, though small ones can be far off."}, "notes": ["The gradients are for atoms at rest. Vzz is the tensor's principal value of largest size. A coupling is the size of eQVzz/h, for the isotope's tabulated quadrupole moment Q (Stone, IAEA, INDC(NDS)-0833, 2021). A site's number counts its element's sites in the structure's order.", "Our tests had no ²H. Where water or a CH₃, NH₃ or NH₄ group turns, a measured coupling is an average, and can be far smaller.", "The remaining notes are on the crystal's structure and ground state.", "In a crystal of molecules, the gap in r²SCAN+rVV10 was typically 35 to 45% narrower than by G₀W₀ in our tests."], "values": {"sites": {"C1": {"Vzz_1e21_V_per_m2": -2.48, "asymmetry": 0.49}, "C2": {"Vzz_1e21_V_per_m2": 1.24, "asymmetry": 0.63}, "C3": {"Vzz_1e21_V_per_m2": -3.49, "asymmetry": 0.65}, "C4": {"Vzz_1e21_V_per_m2": -3.59, "asymmetry": 0.26}, "C5": {"Vzz_1e21_V_per_m2": 1.88, "asymmetry": 0.49}, "C6": {"Vzz_1e21_V_per_m2": -4.46, "asymmetry": 0.01}, "H1": {"Vzz_1e21_V_per_m2": 2.24, "asymmetry": 0.18, "isotope": "2H", "quadrupole_coupling_size_MHz": 0.155, "highest_NQR_line_MHz": 0.123}, "H2": {"Vzz_1e21_V_per_m2": 2.77, "asymmetry": 0.03, "isotope": "2H", "quadrupole_coupling_size_MHz": 0.191, "highest_NQR_line_MHz": 0.145}, "H3": {"Vzz_1e21_V_per_m2": 2.8, "asymmetry": 0.07, "isotope": "2H", "quadrupole_coupling_size_MHz": 0.193, "highest_NQR_line_MHz": 0.148}, "H4": {"Vzz_1e21_V_per_m2": 3.18, "asymmetry": 0.13, "isotope": "2H", "quadrupole_coupling_size_MHz": 0.219, "highest_NQR_line_MHz": 0.172}, "H5": {"Vzz_1e21_V_per_m2": 2.66, "asymmetry": 0.1, "isotope": "2H", "quadrupole_coupling_size_MHz": 0.184, "highest_NQR_line_MHz": 0.143}, "H6": {"Vzz_1e21_V_per_m2": 2.75, "asymmetry": 0.04, "isotope": "2H", "quadrupole_coupling_size_MHz": 0.19, "highest_NQR_line_MHz": 0.144}, "O1": {"Vzz_1e21_V_per_m2": 13.3, "asymmetry": 0.25, "isotope": "17O", "quadrupole_coupling_size_MHz": 8.21, "highest_NQR_line_MHz": 2.44}, "O2": {"Vzz_1e21_V_per_m2": 14.0, "asymmetry": 0.3, "isotope": "17O", "quadrupole_coupling_size_MHz": 8.68, "highest_NQR_line_MHz": 2.56}, "O3": {"Vzz_1e21_V_per_m2": 15.5, "asymmetry": 0.63, "isotope": "17O", "quadrupole_coupling_size_MHz": 9.6, "highest_NQR_line_MHz": 2.7}, "Cl": {"Vzz_1e21_V_per_m2": 6.32, "asymmetry": 0.36, "Vzz_axis": "at 15° to the line to its nearest atom, an H", "isotope": "35Cl", "quadrupole_coupling_size_MHz": 12.5, "highest_NQR_line_MHz": 6.38}}}, "structure": {"cell": {"a": 9.607, "b": 6.361, "c": 11.071}, "sites": [["C", "4c", 0.0681, 0.25, 0.0417], ["C", "4c", 0.1095, 0.25, 0.2664], ["C", "4c", 0.1255, 0.25, 0.9243], ["C", "4c", 0.1564, 0.25, 0.1397], ["C", "4c", 0.2709, 0.25, 0.9126], ["C", "4c", 0.35, 0.25, 0.0141], ["H", "4c", 0.0912, 0.25, 0.7529], ["H", "4c", 0.1981, 0.25, 0.3275], ["H", "4c", 0.3191, 0.25, 0.8241], ["H", "4c", 0.3743, 0.25, 0.5117], ["H", "4c", 0.4627, 0.25, 0.0147], ["H", "8d", 0.0443, 0.1122, 0.2834], ["O", "4c", 0.0385, 0.25, 0.833], ["O", "4c", 0.2941, 0.25, 0.1237], ["O", "4c", 0.4308, 0.25, 0.437], ["Cl", "4c", 0.1831, 0.25, 0.6033]], "relaxed_in": "r²SCAN+rVV10", "starting_structure": "a measured one from the Crystallography Open Database"}, "ground_state": {"method": "r²SCAN+rVV10", "program": "dft", "energy_above_hull_meV_per_atom": 224, "magnetic_order": "none"}, "notes_on_the_results": {"notes": ["By Löwdin's projections, Cl's p orbital along the axis of Vzz holds 1.79 electrons, and the two across it 1.94 each on average. These counts move charge from anions to cations, so they compare only between sites with like neighbours, and to about 0.03 electron. In our tests an imbalance of under 0.2 electron followed the gradient poorly.", "The remaining notes are on the crystal's structure and ground state.", "Its volume ends 5% smaller than in the measured structure from which it began. The calculation leaves out thermal and zero-point expansion."]}, "run_times": {"this_property": ["r²SCAN+rVV10 single point with electric field gradients (68 atoms, 60 k-points): 21 s on 16 vCPUs (Intel Xeon).", "r²SCAN+rVV10 single point (68 atoms, 60 k-points): 26 s on 16 vCPUs (AMD EPYC).", "Together these used 13 vCPU-minutes."]}}